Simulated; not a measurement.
{"formula": "Ni2RhZn3", "space_group": "Cmmm", "property": "electric field gradients and quadrupole couplings", "method": {"name": "r²SCAN", "program": "our DFT code", "known_error": "In our tests on 74 crystals, 83 quadrupole couplings of various elements lay typically 10% from the measured ones, and within 25% four times in five, though small ones can be far off."}, "notes": ["The gradients are for atoms at rest. Vzz is the tensor's principal value of largest size. A coupling is the size of eQVzz/h, for the isotope's tabulated quadrupole moment Q (Stone, IAEA, INDC(NDS)-0833, 2021). A site's number counts its element's sites in the structure's order."], "caution": "Some of these results are doubtful; see the notes after them.", "structure": {"cell": {"a": 4.107, "b": 12.32, "c": 5.769}, "sites": [["Ni", "2a", 0, 0, 0], ["Ni", "2d", 0, 0, 0.5], ["Ni", "4i", 0, 0.3335, 0], ["Rh", "4j", 0, 0.3355, 0.5], ["Zn", "4l", 0, 0.5, 0.2418], ["Zn", "8n", 0, 0.1648, 0.2405]], "relaxed_in": "r²SCAN", "starting_structure": "a calculated one from the Alexandria database"}, "values": {"sites": {"Ni1": {"Vzz_1e21_V_per_m2": -0.61, "asymmetry": 0.11, "isotope": "61Ni", "quadrupole_coupling_size_MHz": 2.37, "highest_NQR_line_MHz": 1.19}, "Ni2": {"Vzz_1e21_V_per_m2": -0.73, "asymmetry": 0.87, "isotope": "61Ni", "quadrupole_coupling_size_MHz": 2.85, "highest_NQR_line_MHz": 1.59}, "Ni3": {"Vzz_1e21_V_per_m2": -1.44, "asymmetry": 0.02, "isotope": "61Ni", "quadrupole_coupling_size_MHz": 5.64, "highest_NQR_line_MHz": 2.82}, "Rh": {"Vzz_1e21_V_per_m2": 0.64, "asymmetry": 0.75}, "Zn1": {"Vzz_1e21_V_per_m2": 1.53, "asymmetry": 0.94, "Vzz_axis": "along a", "isotope": "67Zn", "quadrupole_coupling_size_MHz": 4.51, "highest_NQR_line_MHz": 1.21}, "Zn2": {"Vzz_1e21_V_per_m2": 1.01, "asymmetry": 0.55, "Vzz_axis": "towards a neighbouring Ni", "isotope": "67Zn", "quadrupole_coupling_size_MHz": 2.97, "highest_NQR_line_MHz": 0.847}}}, "ground_state": {"method": "r²SCAN", "program": "our DFT code", "energy_above_hull_meV_per_atom": 0, "magnetic_order": "none"}, "notes_on_the_results": {"notes": ["The gradient at Ni1, Ni2 and Ni3 is less sure than the known error says. In our repeats of gradients over 0.3 × 10²¹ V/m² that passed our other checks, our DFT code's and VASP's sizes differed by over a quarter at 17 of 48 sites of Ni and 12 of 44 of Ir, against 4% of all others.", "At Ni1, Ni2, Ni3 and Rh, a coarser mesh of k-points may change the gradient by up to a quarter, or by 0.04 × 10²¹ V/m² where it is small.", "Where the asymmetry is near 1, Vzz's sign and axis say little."]}, "run_times": {"this_property": ["Our DFT code, r²SCAN single point with electric field gradients (12 atoms, 1,344 k-points): 31 s on 16 vCPUs (AMD EPYC).", "Our DFT code, r²SCAN single point with electric field gradients (12 atoms, 576 k-points): 57 s on 4 vCPUs (AMD EPYC).", "Together these used 12 vCPU-minutes."]}}